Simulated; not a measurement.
{"formula": "Zr2TaC2", "space_group": "C2/c", "property": "Raman spectrum", "method": {"name": "harmonic modes at Γ, from force constants by perturbation theory in r²SCAN", "program": "The DFT code, with our own scripts for the modes and their symmetries", "known_error": "In our tests on 8 metals, half of 23 measured Raman lines were met within 2.1%, but three were 13 to 15% off."}, "notes": ["Only a few kinds of bond are examined in naming a mode's motion, so it may also stretch others.", "The lines' areas aren't calculated.", "The k-points can move a metal's low modes far: in our tests a denser mesh raised one by half in one metal, and made a large imaginary one real in another.", "The values leave out spin–orbit coupling."], "caution": "Some of these results are doubtful; see the notes after them.", "structure": {"cell": {"a": 5.589, "b": 9.951, "c": 5.581, "beta": 107.77}, "sites": [["Zr", "4e", 0, 0.0766, 0.25], ["Zr", "4e", 0, 0.7542, 0.25], ["Ta", "4e", 0, 0.4403, 0.25], ["C", "8f", 0.2377, 0.4188, 0.0005]], "relaxed_in": "r²SCAN", "starting_structure": "a calculated one from the Alexandria database"}, "values": {"lines_allowed_by_symmetry": 15, "strongest_line_cm-1": null, "strongest_line_percent_of_area": null, "strongest_line_efficiency_1e-9_per_cm_per_sr": null, "total_efficiency_1e-9_per_cm_per_sr": null, "lines": [{"frequency_cm-1": 126, "symmetry": "Bg", "kinetic_energy_and_motion": "Zr 91%"}, {"frequency_cm-1": 152, "symmetry": "Bg", "kinetic_energy_and_motion": "Ta 80%, Zr 20%"}, {"frequency_cm-1": 156, "symmetry": "Ag", "kinetic_energy_and_motion": "Ta 88%"}, {"frequency_cm-1": 190, "symmetry": "Bg", "kinetic_energy_and_motion": "Ta 75%, Zr 24%"}, {"frequency_cm-1": 194, "symmetry": "Ag", "kinetic_energy_and_motion": "Zr 91%"}, {"frequency_cm-1": 217, "symmetry": "Bg", "kinetic_energy_and_motion": "Zr 70%, Ta 29%"}, {"frequency_cm-1": 221, "symmetry": "Bg", "kinetic_energy_and_motion": "Zr 98%"}, {"frequency_cm-1": 229, "symmetry": "Ag", "kinetic_energy_and_motion": "Zr 95%"}, {"frequency_cm-1": 258, "symmetry": "Bg", "kinetic_energy_and_motion": "Zr 94%"}, {"frequency_cm-1": 525, "symmetry": "Bg", "kinetic_energy_and_motion": "C 98%"}, {"frequency_cm-1": 560, "symmetry": "Bg", "kinetic_energy_and_motion": "C 98%; stretches Ta–C"}, {"frequency_cm-1": 568, "symmetry": "Ag", "kinetic_energy_and_motion": "C 98%"}, {"frequency_cm-1": 594, "symmetry": "Ag", "kinetic_energy_and_motion": "C 99%; stretches Ta–C"}, {"frequency_cm-1": 597, "symmetry": "Bg", "kinetic_energy_and_motion": "C 99%; stretches Ta–C"}, {"frequency_cm-1": 656, "symmetry": "Ag", "kinetic_energy_and_motion": "C 99%; stretches Ta–C"}], "optical_modes_by_where_symmetry_allows_them": {"Raman": "6Ag + 9Bg", "infrared": "5Au + 7Bu"}}, "ground_state": {"method": "r²SCAN", "program": "dft", "energy_above_hull_meV_per_atom": 48, "magnetic_order": "none"}, "notes_on_the_results": {"notes": ["In r²SCAN the crystal has no gap, so any laser would be in resonance.", "A separate calculation of its harmonic spectrum, by frozen waves, found no imaginary mode at its own wavevectors."]}, "run_times": {"this_property": ["r²SCAN DFPT Γ-point phonons with their ground state (10 atoms, 600 k-points): 23 min on 16 vCPUs (Intel Xeon)."]}}